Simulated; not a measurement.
{"formula": "NiCuSn4", "space_group": "P4/mmm", "property": "relaxed structure and formation energy", "method": {"name": "r²SCAN", "program": "dft", "known_error": "On alloys and other crystals with few anions or none in our tests, it missed measured formation enthalpies by 0.05 eV per atom and volumes by 1.5% on average. Its competing phases and elements may have used any of our builds. Put on one zero, their energies agreed within 0.13 meV per atom in nine of ten, but about one magnetic run in fifty ended in another state."}, "notes": ["A learned potential took the relaxation's first steps, and DFT finished it. No distortion of lower symmetry was looked for, except any that an order of spins or orbitals brings, so the crystal may be unstable against one.", "The values with spin–orbit coupling rest on a further run, with no atom moved. All the others leave it out.", "The hull is built from a list of measured and predicted phases of these elements, in the same method. Most of those were relaxed by a learned potential and then loosely by DFT, which in a few left the potential's cell as it was.", "In our tests the cohesive energies of 22 transition metals missed by 0.4 eV per atom on average, and a compound carries its elements' errors in proportion.", "The states at the Fermi level are averaged over about 0.1 eV.", "The formation energy is relative to ferromagnetic fcc Ni, fcc Cu and grey Sn.", "Our list of phases has no other structure of this formula, so none was compared.", "r²SCAN puts grey tin, the reference for Sn, about 0.1 eV per atom too far below white tin, the metal (against the real difference in Mehl et al., arXiv:2010.07168). So a metal's formation energy can be about 0.1 eV too high for each Sn atom, as our fit to measured intermetallics also finds, with a wide scatter. That changes its energy above the hull only where elemental Sn is a competing phase."], "structure": {"cell": {"a": 4.468, "c": 6.337}, "sites": [["Ni", "1a", 0, 0, 0], ["Cu", "1d", 0.5, 0.5, 0.5], ["Sn", "4i", 0, 0.5, 0.2443]], "relaxed_in": "r²SCAN", "before_relaxation": {"source": "a calculated one from the Alexandria database", "space_group": "P4/mmm", "cell": {"a": 4.506, "c": 6.469}, "sites": [["Ni", "1a", 0, 0, 0], ["Cu", "1d", 0.5, 0.5, 0.5], ["Sn", "4i", 0, 0.5, 0.2433]]}}, "values": {"formation_energy_eV_per_atom": -0.011, "energy_above_hull_meV_per_atom": 69, "cohesive_energy_eV_per_atom": 3.61, "band_gap_eV": 0.0, "states_at_fermi_level_per_eV_per_atom": 0.36, "unenhanced_sommerfeld_coefficient_mJ_per_K2_per_mol_of_atoms": 0.85, "density_g_per_cm3": 7.84, "volume_Å3_per_atom": 21.09, "magnetic_order": "none", "formation_energy_with_spin_orbit_eV_per_atom": -0.007, "band_gap_with_spin_orbit_eV": 0.0, "states_at_fermi_level_with_spin_orbit_per_eV_per_atom": 0.36, "dimensions_of_bonding": 3, "is_polar": false, "nearest_neighbours_Å": {"Ni–Sn": 2.72, "Cu–Sn": 2.76}, "neighbours": {"Ni": "8 Sn at 2.72 Å [cube]", "Cu": "8 Sn at 2.76 Å [cube]", "Sn": "2 Ni at 2.72 Å, 2 Cu at 2.76 Å and 6 Sn (1 at 3.10, 4 at 3.16 and 1 at 3.24 Å)"}, "lowest_mixture_of_other_formulas": [{"formula": "Ni4Cu3Sn6", "space_group": "Cm", "share_of_atoms": 0.542, "formation_energy_eV_per_atom": -0.147, "structure_is_from": "our own calculations"}, {"formula": "Sn", "share_of_atoms": 0.417}, {"formula": "Cu", "share_of_atoms": 0.042}], "energy_above_that_mixture_meV_per_atom": 69}, "notes_on_the_results": {"notes": ["The relaxed crystal is itself among the listed phases, one from Alexandria.", "No lower state came from starting with parallel or opposed spins."]}, "run_times": {"relaxation_and_ground_state": ["The learned potential PET-OMat, first guess at the structure, which DFT may not use (6 atoms): 12 s on 4 vCPUs (AMD EPYC).", "r²SCAN single point, 10 runs: from 7 s (6 atoms, 256 k-points, light settings) to 28 s (12 atoms, 128 k-points, spin-polarised, light settings) on 4 vCPUs (AMD EPYC), summing to 2.5 min.", "r²SCAN relaxation (6 atoms, 294 k-points, 5 steps): 14 s on 4 vCPUs (AMD EPYC).", "r²SCAN relaxation (6 atoms, 720 k-points, 4 steps): 9 s on 16 vCPUs (AMD EPYC).", "r²SCAN single point with band energies (6 atoms, 384 k-points, bands at 186 k-points): 18 s on 4 vCPUs (AMD EPYC).", "r²SCAN single point with density of states (6 atoms, 245 k-points, 1,960-point k-mesh for the density of states): 15 s on 4 vCPUs (AMD EPYC).", "r²SCAN+SOC single point with density of states (6 atoms, 245 k-points, 1,960-point k-mesh for the density of states): 20 s on 16 vCPUs (AMD EPYC).", "Together these used 22 vCPU-minutes."]}}